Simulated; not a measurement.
{"formula": "La3Ni2RhSn3", "space_group": "P-62m", "property": "optical response and colour of a metal", "method": {"name": "r²SCAN", "program": "dft", "known_error": "In our tests on 21 metals, its reflectance near 633 nm missed the measured one by 4 percentage points in the median, but by 19 to 28 in copper, TiN and AuAl₂, and in an earlier test by 38 in VN."}, "notes": ["The spectrum is that of independent particles, without local fields or spin–orbit coupling. The free electrons' damping isn't calculated, but taken as 0.1 eV. The transitions between bands are smeared by 0.1 eV, and their lifetimes, which would smooth peaks and dips, are left out.", "A reflectance is a flat surface's at normal incidence, and the colour is that of its mirror reflection in daylight. They and ε are means over polarisations. The film is free-standing and has that mean ε, and the sunlight is AM1.5G. The sphere is far smaller than the wavelength, and a value for a range is a mean over photon energy.", "r²SCAN misplaces the f levels of La, so the transitions from or to them are unreliable.", "The lowest plasmon is taken as the first energy at which ε₁ rises through zero with an ε₂ under 2, or under 5 if that zero is sharp. The strongest peak of energy loss can lie far higher. Over 8 eV ε₁ often grazes zero, so the plasmon can be many eV wide, and another zero could have counted. Its energy hasn't been tested against measurement."], "structure": {"cell": {"a": 7.47, "c": 4.191}, "sites": [["La", "3f", 0.4181, 0, 0], ["Ni", "2d", "1/3", "2/3", 0.5], ["Rh", "1a", 0, 0, 0], ["Sn", "3g", 0.7514, 0, 0.5]], "relaxed_in": "r²SCAN", "starting_structure": "a calculated one from the Open Quantum Materials Database"}, "values": {"unscreened_plasma_energy_of_free_electrons_eV": 2.65, "least_unscreened_plasma_energy_over_polarisations_eV": 2.29, "polarisation_of_plasmon_and_onset": "along c", "lowest_plasmon_eV": 13.71, "interband_onset_eV": null, "reflectance_percent": {"450 nm": 54, "550 nm": 51, "633 nm": 54, "650 nm": 54}, "permittivity_at_633_nm": {"ε1": 8.1, "ε2": 26}, "interband_ε2": {"0.5 eV": 19, "0.75 eV": 16, "1 eV": 26, "1.25 eV": 24, "1.5 eV": 23, "2 eV": 25, "3 eV": 15, "5 eV": 9.1}, "colour_CIELAB": {"L*": 77, "a*": 2, "b*": -1, "C*": 2}, "sunlight_absorbed_by_an_opaque_piece_percent": 48, "daylight_through_a_10_nm_film_percent": 20, "width_of_hyperbolic_range_eV": 0.0, "absorption_of_a_small_sphere_in_water_um2_per_um3": {"400 to 700 nm": 12, "700 to 1350 nm": 3.9}, "mean_interband_ε2_from_800_to_2500_nm": 22}, "ground_state": {"method": "r²SCAN", "program": "dft", "energy_above_hull_meV_per_atom": 13, "magnetic_order": "none"}, "notes_on_the_results": {"notes": ["The free electrons' plasma energy is 2.65 eV (2.3 across c and 3.2 along c). The plasmon is given for light polarised along c, where the crystal conducts best. That polarisation's ε₁ first rises through zero at 0.55 eV, but with an ε₂ of 12 that is too damped to count as a plasmon. The lowest zero that is sharp, or has little loss, is the plasmon at 13.71 eV.", "Up to 8 eV, the mean ε₂ of the transitions between bands has local peaks of 26 at 1.1 eV and 15 at 4.1 eV. For light polarised along c, the ε₂ of the transitions between bands is already over 1 at 0.3 eV, the lowest energy that is looked at, so no onset is given. A clear window, in which it stays under 1 just above the plasmon, is looked for only where the plasmon lies under 5 eV.", "The absorption of a small sphere of it in water has no strong, clear peak between 0.5 and 5 eV, but rises to 59 μm² per μm³ by 5 eV. The sphere's plasmon needs ε₁ near −3.5 and a small ε₂.", "From 0.37 eV to 0.55 eV, ε₁ is negative for one polarisation and positive for another, and that is the widest of several such stretches. But to count as hyperbolic it has to be larger in size than ε₂ in both, and no such range is 0.05 eV wide. Within that stretch it comes nearest at 0.52 eV, where ε is 11 + 29i across c and −4.7 + 13i along c."]}, "run_times": {"this_property": ["r²SCAN single point with independent-particle optics (9 atoms, 396 k-points, 109 empty bands, k·p interpolation between the k-points): 25 min on 4 vCPUs (AMD EPYC)."]}}